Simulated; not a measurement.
{"formula": "PdPtSb", "space_group": "P4/nmm", "property": "plasma frequency and Fermi velocity", "method": {"name": "r²SCAN", "program": "The DFT code and BoltzTraP2 26.3.1", "known_error": "In our tests on 28 metals, its plasma frequencies missed the measured ones by 13% in the median and were mostly too high, most of all in the magnets Fe and FeSn, at 1.7 and 2.6 times the measured."}, "notes": ["BoltzTraP2 interpolated the bands from 440 irreducible k-points. The sums over the Fermi surface are at 300 K, without spin–orbit coupling. The plasma frequency is Drude's, unscreened. All electrons are taken to have one mean free path λ, which isn't calculated. Correlations that make electrons heavier are left out."], "values": {"plasma_frequency_eV": 4.91, "rms_fermi_velocity_1e5_m_per_s": 4.97, "resistivity_times_mean_free_path_1e-16_ohm_m2": 10.9, "lowest_plasma_frequency_eV": 4.9, "highest_plasma_frequency_eV": 4.93, "resistivity_times_mean_free_path_along_best_axis_1e-16_ohm_m2": 10.0, "resistivity_times_mean_free_path_along_worst_axis_1e-16_ohm_m2": 11.4}, "structure": {"origin_choice": 2, "cell": {"a": 4.088, "c": 6.545}, "sites": [["Pd", "2c", 0.25, 0.25, 0.3195], ["Pt", "2a", 0.75, 0.25, 0], ["Sb", "2c", 0.25, 0.25, 0.7201]], "relaxed_in": "r²SCAN", "starting_structure": "a calculated one from the Alexandria database"}, "ground_state": {"method": "r²SCAN", "program": "dft", "energy_above_hull_meV_per_atom": 99, "magnetic_order": "none"}, "notes_on_the_results": {"notes": ["The plasma frequency is 4.90 eV in the ab plane and 4.93 along c, with a root mean square of 4.91. On their own k-mesh, these sums have 0.68 states per eV and atom at the Fermi level.", "The resistivity times λ is 11.4 × 10⁻¹⁶ Ω m² in the ab plane and 10.0 along c, with a harmonic mean of 10.9."]}, "run_times": {"this_property": ["r²SCAN single point with band energies, 4 runs (6 atoms, 384 k-points): from 11 s (bands at 75 k-points) to 21 s (bands at 320 k-points) on 4 vCPUs (Intel Xeon), summing to 65 s.", "r²SCAN single point with band energies (6 atoms, 384 k-points, bands at 440 k-points): 10 s on 16 vCPUs (Intel Xeon).", "BoltzTraP2, band interpolation and Boltzmann transport, 3 runs (6 atoms, 6 bands): from 9 s (75 irreducible k-points) to 12 s (180 irreducible k-points) on 4 vCPUs (AMD EPYC), summing to 31 s.", "Together these used 9.1 vCPU-minutes."]}}